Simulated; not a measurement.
{"title": "Ligand's removal by adsorbed hydrogen, on bare Al(111): first HBr dissociates at a bond to H; and in this step the two parts join again and leave", "sort": "ligand's removal by adsorbed hydrogen", "process": "Steps of this sort occur in the reducing step of a metal's deposition. These molecules and this surface are one of many combinations that were calculated for comparison, and need not be a working process.", "equation": "Br* + H* → HBr", "notation": "A star marks what is bound to the surface.", "surface": "bare Al(111), carrying the product of HBr → Br* + H*", "molecules": ["HBr, hydrogen bromide"], "series": [{"series": "on several surfaces: first HBr dissociates at a bond to H; and in this step the two parts join again and leave", "what_changes": "the surface", "here": "bare Al(111)"}, {"series": "on bare Al(111): first HL dissociates at a bond to H; and in this step the two parts join again and leave", "what_changes": "the ligand L", "here": "Br"}], "method": {"slab": "The slab was cut from the bulk crystal, with 4 atomic layers. The lowest 2 are held at the bulk's places. The cell has r²SCAN+rVV10's own lattice constants. For this record DFT relaxed all but the 32 held atoms of the slab's 66 (Al₆₄HBr), in a periodic cell of 11.28 by 11.28 Å at 120° (1.10 nm²) that is 22.5 Å high.", "dft": "Plane-wave PAW DFT in our DFT code, with a cutoff of 510 eV (around which the plane waves fade out), a 3×3 mesh of k-points centred on Γ, Gaussian smearing of 0.2 eV and a dipole correction. Each gas is one molecule in a box, at the same cutoff. Structures were converged on r²SCAN+rVV10's own forces, to 0.03 eV/Å unless a doubt says otherwise, by our optimiser, in which a learned potential only chooses the next point. Each energy is then a single point with a search for lower electronic states, magnetic ones included. The values in rev-vdW-DF2 and RPBE are such single points on r²SCAN+rVV10's structures, and not those methods' own minima or saddles. RPBE has no dispersion term, so can put a state that dispersion binds, as it does a large adsorbed molecule, far too high.", "search": "Paths were searched with the potential PET-MAD (PET-MAD-S 1.6, learned from r²SCAN without spin), with D3(BJ) added. From 1 choice of reacting atoms it relaxed 192 poses with the bonds half made, tried to climb from 4 of them to saddles, and drove the bonds from 20 other starts, and found 19 paths, repeats included. A second learned potential made 118 further searches for saddles. The path that is given began as the second potential's proposal. 6 of the lowest paths were then tried in DFT. The record gives one that runs downhill from the gas if there is one, and otherwise the lowest, preferring those without side reactions. Each saddle has a negative curvature in DFT, and was followed down on both sides. A lower path, or another reaction altogether, may exist.", "zero_point_terms": "They are harmonic, from the vibrations of 4 atoms at and around the reacting bonds, with all the others held. Each is for r²SCAN+rVV10's own states, and needn't suit a method whose value is between others.", "warnings": "The optimiser's points go through the program's interface for dynamics, which can warn of a trajectory's energy whenever the search jumps to an unrelated structure. A real change of electronic state at a given structure shows against its single point, and is then listed as a doubt."}, "known_errors": ["Too few measurements were found to check this sort of step. Against the barrier to H₂'s desorption from Cu(111), derived from experiments, r²SCAN+rVV10 was 0.10 eV too high (11% of its size). On the same structures the error was 0.01 eV (1%) in rev-vdW-DF2, 0.01 eV (1%) in RPBE.", "In 97 random steps of this kind, searched with one potential, a second search with twice the tries found a path more than 0.1 eV lower, or one with no barrier, in 16, where barriers averaged 0.9 eV. Three slower ones hadn't ended, and neither search can find a mechanism that wasn't among its routes.", "On our structures, mostly of non-metals, VASP's single points repeated 133 of r²SCAN+rVV10's barriers to 0.008 eV on average (1% of their mean size), and 159 reaction energies to 0.012 eV (1%). A finer k-mesh moved such values by under 0.01 eV on average (under 1%), and by 0.17 eV at most.", "Energies are electronic ones, extrapolated to no smearing, with no zero-point, thermal or entropy terms and no spin–orbit coupling. They hold for this slab and coverage, and the slab's size wasn't varied for this case."], "reacting_bonds": {"site_and_mechanism": "from neighbouring sites", "bonds_to_form": ["H66–Br65"], "bonds_free_to_break_or_stay": ["H66–Al51", "Br65–Al53"]}, "outcome": "One saddle was found on the path. The path's largest rise is from the path's start to the products apart.", "values": [{"quantity": "barrier", "definition": "The energy of the saddle less that of the path's start. In rev-vdW-DF2 and RPBE, another of the path's saddles or minima gives a larger value, which is the one given.", "eV": {"r²SCAN+rVV10": 1.14, "rev-vdW-DF2": 1.1, "RPBE": 1.02}, "agreement": "The slab's 2 methods with dispersion span 0.04 eV, or 4% of r²SCAN+rVV10's value.", "zero_point_term_to_add_eV": {"r²SCAN+rVV10": -0.1}}, {"quantity": "reverse barrier", "definition": "The energy of the saddle less that of the path's end.", "eV": {"r²SCAN+rVV10": 0.11, "rev-vdW-DF2": 0.09, "RPBE": 0.22}, "agreement": "The slab's 2 methods with dispersion span 0.02 eV, or 18% of r²SCAN+rVV10's value.", "zero_point_term_to_add_eV": {"r²SCAN+rVV10": -0.08}}, {"quantity": "largest rise", "definition": "Each method's own largest rise from one state to a later one, between the reactants and the products, among the states that it calculated. In r²SCAN+rVV10 it's from the path's start to the products apart.", "eV": {"r²SCAN+rVV10": 1.25, "rev-vdW-DF2": 1.24, "RPBE": 1.02}, "agreement": "The slab's 2 methods with dispersion span 0.01 eV, or 1% of r²SCAN+rVV10's value.", "zero_point_term_to_add_eV": {"r²SCAN+rVV10": -0.01}}, {"quantity": "reaction energy", "definition": "The energy of the products apart less that of the surface before the step. It's negative where the step releases energy. The surface after was relaxed from this path's end, and may not be in its lowest form.", "eV": {"r²SCAN+rVV10": 1.22, "rev-vdW-DF2": 1.24, "RPBE": 0.8}, "agreement": "The slab's 2 methods with dispersion agree on the sign, and span 0.02 eV, or 2% of r²SCAN+rVV10's value. RPBE, without dispersion, has the same sign as r²SCAN+rVV10.", "zero_point_term_to_add_eV": {"r²SCAN+rVV10": 0.01}}, {"quantity": "reaction energy before anything leaves", "definition": "The energy of the path's end less that of the surface before the step.", "eV": {"r²SCAN+rVV10": 0.99, "rev-vdW-DF2": 1.01, "RPBE": 0.8}, "agreement": "The slab's 2 methods with dispersion agree on the sign, and span 0.02 eV, or 2% of r²SCAN+rVV10's value. RPBE, without dispersion, has the same sign as r²SCAN+rVV10.", "zero_point_term_to_add_eV": {"r²SCAN+rVV10": 0.0}}, {"quantity": "desorption energy of what leaves", "definition": "The energy of the products apart less that of the path's end. It includes the surface's relaxation afterwards, and no barrier to it was searched for.", "eV": {"r²SCAN+rVV10": 0.22, "rev-vdW-DF2": 0.23, "RPBE": 0.0}, "agreement": "The slab's 2 methods with dispersion agree on the sign, and span 0.01 eV, or 5% of r²SCAN+rVV10's value.", "zero_point_term_to_add_eV": {"r²SCAN+rVV10": 0.0}}], "rate_constants": {"about": "log₁₀ of rates in s⁻¹ over one saddle at one site, by harmonic transition-state theory. Each takes its method's energies, and r²SCAN+rVV10's quantum vibrations of the atoms that the zero-point terms cover, with those under 50 cm⁻¹ raised to that. The spread is that of the methods with dispersion. It isn't the whole error, since tunnelling, other paths, anharmonic motion and the other atoms' entropy are left out. None is given where a barrier is too low for the theory, or from a molecule that the method binds by under 3kT. They haven't been checked against measurements, and aren't rates of growth or etching.", "tables": [{"of": "From the path's start over the saddle. In RPBE another saddle or minimum gives a larger rise, so there the step is probably slower. The products lie above this saddle, so the whole step can be far slower.", "rates": [{"celsius": 100, "log10_per_second": {"r²SCAN+rVV10": -1.1, "rev-vdW-DF2": -0.2, "RPBE": 1.2}, "spread_in_decades": 0.9}, {"celsius": 200, "log10_per_second": {"r²SCAN+rVV10": 2.0, "rev-vdW-DF2": 2.7, "RPBE": 3.8}, "spread_in_decades": 0.7}, {"celsius": 300, "log10_per_second": {"r²SCAN+rVV10": 4.0, "rev-vdW-DF2": 4.6, "RPBE": 5.6}, "spread_in_decades": 0.6}, {"celsius": 400, "log10_per_second": {"r²SCAN+rVV10": 5.5, "rev-vdW-DF2": 6.0, "RPBE": 6.8}, "spread_in_decades": 0.5}]}]}, "notes": ["A separate search over sites and conformers found no product of this equation alone that lies more than 0.05 eV below this path's."], "states": {"about": "All of these are r²SCAN+rVV10's, unless a key names another method. An atom's number is its place in the cell, and a bonded neighbour is any atom within about 1.3 times the sum of the covalent radii, which at a saddle can be a mere contact. Energies count from the surface before the step, with any arriving gas far away. An imaginary wavenumber is from DFT's curvature along a direction that the optimiser's model gave, so its size is a lower limit. Stiff vibrations are the harmonic ones above 1300 cm⁻¹, of the atoms around the reacting bonds alone. Bader's charges are left out where their basins were doubtful, and on a slab with covalent bonds between like atoms, where their signs can mislead. Löwdin's are on another scale, and are too positive by the electrons that their orbitals miss, as their mean shows. Where a molecule has no bound empty level, its LUMO is a state of its box. The dipole is the whole cell's, and is positive where its positive end is on top.", "in_order": [{"state": "the surface before the step", "is": "a minimum", "energy_eV": 0.0, "lengths_Å": {"H66–Br65": 5.05, "H66–Al51": 1.61, "Br65–Al53": 2.37}, "stiff_vibrations_per_cm": [1756], "bonded_neighbours_Å": {"Al51": "H66 1.61, 9 Al at 2.84 to 3.04", "Al53": "Br65 2.37, 9 Al at 2.84 to 3.05", "Br65": "Al53 2.37", "H66": "Al51 1.61"}, "loewdin_charges_e": {"Al51": 0.06, "Al53": 0.19, "Br65": -0.26, "H66": -0.12, "mean of all atoms": 0.05}, "work_function_eV": 4.77, "dipole_e_Å": -0.41}, {"state": "the path's start", "is": "a minimum", "energy_eV": -0.04, "lengths_Å": {"H66–Br65": 2.9, "H66–Al51": 1.82, "Br65–Al53": 3.93}, "bonded_neighbours_Å": {"Al51": "H66 1.82, 9 Al at 2.76 to 2.99", "Al53": "9 Al at 2.78 to 2.85", "Br65": "Al56 2.37", "H66": "Al52 1.82, Al51 1.82, Al56 1.98"}, "loewdin_charges_e": {"Al51": 0.15, "Al53": 0.05, "Br65": -0.28, "H66": -0.12, "mean of all atoms": 0.05}, "work_function_eV": 4.6, "dipole_e_Å": -0.29, "other_bonds_since_the_reactants": "Al52–H66, Al56–Br65 and Al56–H66 formed"}, {"state": "the saddle", "is": "a saddle", "energy_eV": 1.1, "lengths_Å": {"H66–Br65": 1.63, "H66–Al51": 2.33, "Br65–Al53": 4.11}, "angles_deg": {"Al51–H66–Br65": 142, "Al53–Br65–H66": 61}, "imaginary_wavenumber_per_cm": 358, "bonded_neighbours_Å": {"Al51": "9 Al at 2.80 to 2.87", "Al53": "9 Al at 2.81 to 2.84", "Br65": "H66 1.63, Al56 2.96", "H66": "Br65 1.63"}, "loewdin_charges_e": {"Al51": 0.05, "Al53": 0.06, "Br65": -0.18, "H66": 0.11, "mean of all atoms": 0.05}, "work_function_eV": 4.44, "dipole_e_Å": -0.19, "other_bonds_since_the_reactants": "Al56–Br65 formed"}, {"state": "the path's end", "is": "a minimum", "energy_eV": 0.99, "lengths_Å": {"H66–Br65": 1.45, "H66–Al51": 2.75, "Br65–Al53": 5.15}, "stiff_vibrations_per_cm": [2181], "bonded_neighbours_Å": {"Al51": "9 Al at 2.81 to 2.83", "Al53": "9 Al at 2.82 to 2.83", "Br65": "H66 1.45", "H66": "Br65 1.45"}, "loewdin_charges_e": {"Al51": 0.03, "Al53": 0.06, "Br65": -0.14, "H66": 0.16, "mean of all atoms": 0.05}, "work_function_eV": 4.48, "dipole_e_Å": -0.21}, {"state": "the surface after the step", "is": "a minimum", "bonded_neighbours_Å": {"Al51": "9 Al at 2.82 to 2.83", "Al53": "9 Al at 2.82 to 2.83"}, "loewdin_charges_e": {"Al51": 0.05, "Al53": 0.05, "mean of all atoms": 0.05}, "work_function_eV": 4.14, "dipole_e_Å": 0.0}, {"state": "the leaving gas", "is": "a molecule of HBr", "lengths_Å": {"H66–Br65": 1.42}, "stiff_vibrations_per_cm": [2637], "bonded_neighbours_Å": {"Br65": "H66 1.42", "H66": "Br65 1.42"}, "bader_charges_e": {"Br65": -0.13, "H66": 0.13}, "loewdin_charges_e": {"Br65": -0.14, "H66": 0.22, "mean of all atoms": 0.04}, "homo_lumo_gap_eV": {"r²SCAN+rVV10": 6.8}}]}, "structures": {"about": "Positions in Å of the reacting groups and the atoms that hold them, with the vacuum along +z. The slab is periodic in its plane, so two bonded atoms may be printed a cell apart. The minima and saddles are r²SCAN+rVV10's.", "the path's start": "Al51 2.82 1.55 12.88; Al52 1.34 4.11 12.88; Al53 2.82 6.51 12.87; Al56 4.31 4.12 13.23; Br65 4.55 4.26 15.59; H66 2.65 3.16 13.70", "the saddle": "Al51 2.80 1.63 12.90; Al52 1.40 4.06 12.89; Al53 2.82 6.51 12.88; Al56 4.27 4.09 12.92; Br65 3.72 3.79 15.82; H66 2.88 3.30 14.51", "the path's end": "Al51 2.82 1.62 12.89; Al52 1.41 4.07 12.90; Al53 2.82 6.51 12.91; Al56 4.23 4.07 12.89; Br65 3.11 2.97 16.64; H66 2.95 3.10 15.20"}, "run_times": ["search for the lowest product with the learned potential PET-MAD and D3(BJ), 2 runs (66 atoms): 77 to 205 s each on 16 vCPUs (AMD EPYC, Intel Xeon).", "first guesses at the step's saddles with the learned potential PET-MAD and D3(BJ), 2 runs (66 atoms): 269 to 430 s each on 16 vCPUs (AMD EPYC).", "relaxations with a learned potential, and not DFT, 2 runs (64 to 66 atoms): 5 to 8 s each on one shared H100.", "checks of the proposed structures with the learned potential PET-MAD and D3(BJ), 3 runs (66 atoms): 18 to 64 s each on 8 vCPUs (Intel Xeon).", "r²SCAN+rVV10 relaxation in our DFT code, with the learned potential PET-MAD choosing the steps, 9 runs (64 to 66 atoms): 23 to 170 s each on 16 vCPUs (AMD EPYC, Intel Xeon).", "r²SCAN+rVV10 single point in our DFT code, with a search for lower electronic states, 12 runs (64 to 66 atoms): 84 to 337 s each on 16 vCPUs (AMD EPYC, Intel Xeon).", "r²SCAN+rVV10 relaxation of a molecule in our DFT code, with the learned potential PET-MAD choosing the steps, 2 runs (2 atoms): 24 to 38 s each on 8 vCPUs (Intel Xeon).", "r²SCAN+rVV10 single point of a molecule in our DFT code, with a search for lower electronic states, 2 runs (2 atoms): 38 to 39 s each on 8 vCPUs (Intel Xeon).", "search for the step's paths with the learned potential PET-MAD and D3(BJ) (66 atoms): 1,348 s on 16 vCPUs (Intel Xeon).", "searches for saddles and their ends with a learned potential, and not DFT, 3 runs (66 atoms): 2 to 81 s each on one shared H100.", "turning groups about their bonds, with no energies: 3 s on 4 vCPUs (AMD EPYC).", "r²SCAN+rVV10 search for saddles and their ends in our DFT code, with the learned potential PET-MAD choosing the steps (66 atoms): 3,399 s on 16 vCPUs (AMD EPYC).", "rev-vdW-DF2 single point of a molecule in our DFT code, with a search for lower electronic states (2 atoms): 14 s on 8 vCPUs (AMD EPYC 9755).", "RPBE single point of a molecule in our DFT code, with a search for lower electronic states (2 atoms): 5 s on 8 vCPUs (AMD EPYC 9755).", "rev-vdW-DF2 single point in our DFT code, with a search for lower electronic states (66 atoms): 87 s on 16 vCPUs (AMD EPYC).", "RPBE single point in our DFT code, with a search for lower electronic states (66 atoms): 63 s on 16 vCPUs (AMD EPYC).", "rev-vdW-DF2 single points on 4 structures in our DFT code, with a search for lower electronic states (66 atoms): 493 s on 16 vCPUs (Intel Xeon).", "RPBE single points on 4 structures in our DFT code, with a search for lower electronic states (66 atoms): 175 s on 16 vCPUs (AMD EPYC).", "r²SCAN+rVV10 force constants by finite differences in our DFT code, 5 runs (64 to 66 atoms): 136 to 281 s each on 16 vCPUs (AMD EPYC, Intel Xeon 6975P-C).", "r²SCAN+rVV10 force constants by finite differences in our DFT code (2 atoms): 48 s on 8 vCPUs (AMD EPYC 9755)."]}